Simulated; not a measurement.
{"material": "amorphous Si₅₉Al₃₀Zr₁₁ oxide", "nominal_atomic_percent": {"Al": 10.53, "O": 64.91, "Si": 20.7, "Zr": 3.86}, "how_its_cells_were_made": "The learned potential PET-MAD-S 1.6 cooled 6 melts of about 99 atoms (starting temperature 3700 to 4400 K) at 80 to 98 K/ps, with its pressure corrected to DFT's, to 45% of their starting temperature, and then to 300 K in a few ps. VASP, in r²SCAN+rVV10 without spin, then relaxed each glass's atoms and volume at 0 K. Springs kept the hot anions from pairing. So fast a quench leaves more disorder than a real glass has, and the composition may really crystallise or unmix.", "cell": "Number 5 of 6. One cell's values scatter about the glass's.", "atoms_in_the_cell": {"Al": 10, "O": 65, "Si": 21, "Zr": 4}, "structure": {"method": "A learned potential's quench, last relaxed in r²SCAN+rVV10 by our DFT code.", "cubic_cell_side_angstrom": 11.163, "positions_angstrom": {"Al": [[8.44, 7.23, 3.4], [2.51, 0.53, 5.69], [4.97, 4.97, 1.29], [4.93, 2.78, 8.59], [11.05, 4.27, 0.83], [3.63, 5.9, 4.12], [7.29, 9.59, 8.25], [2.14, 4.33, 2.57], [0.62, 6.62, 10.15], [0.47, 8.76, 3.43]], "O": [[4.61, 4.55, 4.77], [8.49, 1.41, 10.85], [11.01, 9.72, 8.64], [3.3, 7.46, 0.66], [3.21, 2.08, 5.42], [0.12, 4.07, 2.67], [2.13, 0.72, 7.47], [2.42, 9.9, 1.16], [7.29, 0.91, 5.74], [3.02, 10.11, 5.24], [2.21, 5.16, 6.79], [6.87, 10.7, 9.55], [0.97, 8.09, 10.94], [6.53, 4.53, 2.25], [9.51, 10.91, 4.91], [7.93, 7.96, 0.2], [0.48, 3.42, 5.78], [5.97, 8.74, 7.53], [10.58, 1.09, 9.2], [11.08, 5.94, 5.75], [10.55, 7.14, 8.98], [9.65, 1.57, 6.76], [6.37, 3.3, 9.36], [0.26, 10.92, 0.12], [8.84, 3.8, 4.16], [9.24, 10.2, 10.36], [3.82, 1.62, 9.4], [5.24, 1.88, 7.15], [5.61, 2.34, 4.46], [7.82, 5.6, 8.79], [9.04, 3.32, 9.21], [3.72, 4.06, 8.77], [1.7, 4.36, 0.84], [4.37, 3.58, 0.43], [1.83, 5.67, 9.4], [5.44, 6.19, 0.15], [2.32, 1.4, 0.61], [7.58, 6.36, 4.65], [1.35, 7.81, 2.36], [7.86, 4.8, 11.08], [5.54, 8.74, 0.81], [7.42, 10.51, 1.0], [1.29, 3.27, 8.5], [8.71, 6.03, 2.13], [10.16, 7.8, 4.03], [1.18, 8.27, 5.16], [10.88, 2.82, 11.06], [4.19, 10.42, 8.19], [0.75, 0.76, 5.36], [4.45, 8.09, 9.57], [2.25, 10.78, 9.84], [8.5, 10.37, 7.29], [7.53, 8.53, 2.73], [1.96, 5.18, 4.24], [10.54, 5.7, 11.07], [9.1, 3.51, 1.68], [0.28, 10.43, 3.24], [3.27, 8.25, 7.14], [7.01, 3.56, 6.25], [3.19, 3.0, 3.06], [3.65, 7.51, 4.66], [10.14, 8.26, 6.63], [10.37, 1.72, 3.36], [8.48, 8.31, 8.72], [3.69, 5.47, 2.43]], "Si": [[7.1, 8.92, 1.24], [7.67, 4.16, 9.49], [8.73, 0.35, 6.21], [10.8, 0.39, 4.19], [8.01, 4.73, 1.54], [2.89, 8.56, 5.59], [10.88, 7.49, 5.49], [6.29, 2.12, 5.98], [9.73, 2.19, 10.15], [10.02, 8.49, 8.21], [10.67, 10.72, 9.88], [1.13, 4.86, 5.62], [9.92, 3.24, 3.13], [4.49, 8.81, 8.12], [7.9, 11.04, 10.73], [2.0, 8.33, 0.98], [4.08, 2.96, 4.39], [4.73, 7.62, 11.12], [1.87, 11.09, 0.23], [3.14, 0.31, 8.72], [2.26, 4.59, 8.31]], "Zr": [[7.0, 4.55, 4.56], [0.34, 1.98, 7.16], [2.77, 3.06, 10.79], [8.77, 6.7, 10.16]]}}, "density": {"method": "The volume that VASP's r²SCAN+rVV10 gave after the learned potential's quench.", "known_error": "It was 4% from the measured density (root mean square) in 45 oxide glasses and dense films.", "g_per_cm3": 2.7}, "thermal_conductivity": {"method": "Calculated by the harmonic theory of Allen and Feldman, in r²SCAN+rVV10 without spin, by our plane-wave PAW DFT code. That relaxed the cell's atoms again at its volume, to 0.003 eV/Å, and found its force constants by perturbation theory, at 500 eV and Γ. They were interpolated to 4×4×4 wavevectors, with the long-ranged forces of the Born charges. A mode's diffusivity sums its couplings to the others by the heat flux, and we gave that sum's delta function a Gaussian's standard deviation of 1.5 meV, which is four spacings of the lower half of the modes. The modes have Bose–Einstein statistics, and the structure is frozen at every temperature. Anharmonicity, the long free paths of sound waves, any electrons' heat and a film's interfaces are left out.", "known_error": "It usually reads low, and it failed its check on films. For about 55 bulk oxide glasses at room temperature, it gave a median 0.8 of the measured value, and 0.65 to 1.1 for eight in ten. About a quarter of those were measured as diffusivities, which we multiplied by our own heat capacities. For 19 oxide and nitride films the median was 0.8 too, but that range was 0.5 to 1.6, and it predicted the changes between one laboratory's films no better than assuming none. In–Zn and In–Ga–Zn oxides read 0.45 to 0.75, and no oxide of Hf or Zr could be checked. Other temperatures are nearly unchecked, and the cold values can be much lower still, as Si₃N₄'s was at 100 K.", "at_300_k_w_per_m_k": 0.819, "along_x_y_and_z_at_300_k_w_per_m_k": [0.817, 0.875, 0.766], "by_temperature_w_per_m_k": {"100 K": 0.403, "150 K": 0.562, "200 K": 0.674, "250 K": 0.757, "300 K": 0.819, "400 K": 0.905, "500 K": 0.959, "600 K": 0.994}}, "dielectric_response": {"method": "Perturbation theory in r²SCAN+rVV10 by our DFT code, on a shifted 2×2×2 mesh, with the ions' part from the harmonic modes at Γ. One soft mode can dominate that part in a cell.", "known_error": "These weren't themselves checked against measurements. In 356 oxide cells both constants were a median 2% above those of a method in VASP, whose static constant erred by about 25% against measured oxides. That one was 1.6 to 1.8 times too high for five of nine films with much La or Zr, and only 0.4 to 0.6 of the four highest measured constants, those of Nb₂O₅, SrTa₂O₆, LaLuO₃ and a bismuth borate.", "electronic_dielectric_constant": 2.47, "static_dielectric_constant": 5.91, "mean_born_charges_e": {"Al": 2.73, "O": -1.71, "Si": 3.2, "Zr": 4.17}}, "run_times": ["r²SCAN+rVV10 relaxation, perturbation theory with a field and Allen–Feldman sums in our DFT code (100 atoms): 292 s on 16 vCPUs (AMD EPYC)."]}